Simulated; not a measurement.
{"formula": "CaYCuS3", "space_group": "Pnma", "property": "electric field gradients and quadrupole couplings", "method": {"name": "r²SCAN", "program": "dft", "known_error": "In our tests on 74 crystals, 83 quadrupole couplings of various elements lay typically 10% from the measured ones, and within 25% four times in five, though small ones can be far off."}, "notes": ["The gradients are for atoms at rest. Vzz is the tensor's principal value of largest size. A coupling is the size of eQVzz/h, for the isotope's tabulated quadrupole moment Q (Stone, IAEA, INDC(NDS)-0833, 2021). A site's number counts its element's sites in the structure's order.", "The remaining notes are on the crystal's structure and ground state.", "r²SCAN puts Cu's and Ag's filled d levels too high, so such a compound's gap is typically 0.6 to 1.1 eV too narrow, and can close."], "caution": "The crystal's structure or ground state is in some doubt; see the notes after the results.", "values": {"sites": {"Ca": {"Vzz_1e21_V_per_m2": 2.17, "asymmetry": 0.42, "isotope": "43Ca", "quadrupole_coupling_size_MHz": 2.14, "highest_NQR_line_MHz": 0.45}, "Y": {"Vzz_1e21_V_per_m2": 0.38, "asymmetry": 0.73}, "Cu": {"Vzz_1e21_V_per_m2": 0.57, "asymmetry": 0.14, "Vzz_axis": "at 41° to its shortest bond (to S)", "isotope": "63Cu", "quadrupole_coupling_size_MHz": 3.02, "highest_NQR_line_MHz": 1.52}, "S1": {"Vzz_1e21_V_per_m2": -1.4, "asymmetry": 0.14, "isotope": "33S", "quadrupole_coupling_size_MHz": 2.35, "highest_NQR_line_MHz": 1.18}, "S2": {"Vzz_1e21_V_per_m2": 4.6, "asymmetry": 0.04, "isotope": "33S", "quadrupole_coupling_size_MHz": 7.71, "highest_NQR_line_MHz": 3.86}, "S3": {"Vzz_1e21_V_per_m2": -4.91, "asymmetry": 0.35, "isotope": "33S", "quadrupole_coupling_size_MHz": 8.24, "highest_NQR_line_MHz": 4.21}}}, "structure": {"cell": {"a": 12.805, "b": 3.83, "c": 10.418}, "sites": [["Ca", "4c", 0.2205, 0.25, 0.0436], ["Y", "4c", 0.0107, 0.25, 0.3275], ["Cu", "4c", 0.4961, 0.25, 0.5848], ["S", "4c", 0.1144, 0.25, 0.5605], ["S", "4c", 0.3613, 0.25, 0.7342], ["S", "4c", 0.3941, 0.25, 0.3908]], "relaxed_in": "r²SCAN", "starting_structure": "a calculated one from the Open Quantum Materials Database"}, "ground_state": {"method": "r²SCAN", "program": "dft", "energy_above_hull_meV_per_atom": 20, "magnetic_order": "none"}, "notes_on_the_results": {"notes": ["Among the atoms of Cu, Vzz lies along 2 different directions.", "By Löwdin's projections, Cu's d orbitals hold 9.78 electrons, and dxy + dx²−y² − (dxz + dyz)/2 − dz² is +0.01, with z along the axis of Vzz. These counts move charge from anions to cations, so they compare only between sites with like neighbours, and to about 0.03 electron. A positive imbalance makes Vzz more positive, but uneven p orbitals, which aren't counted, often outweigh it.", "The remaining notes are on the crystal's structure and ground state.", "The crystal lies 20 meV per atom above another structure of this formula, one from OQMD in space group Pnma too but with its atoms arranged differently."]}, "run_times": {"this_property": ["r²SCAN single point with electric field gradients (24 atoms, 84 k-points): 11 s on 16 vCPUs (AMD EPYC).", "r²SCAN single point (24 atoms, 84 k-points): 22 s on 16 vCPUs (AMD EPYC).", "Together these used 8.8 vCPU-minutes."]}}